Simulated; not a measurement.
{"formula": "CsKPo2", "space_group": "P-6m2", "property": "a calculation that gave no result", "of": {"calculation": "an absorption spectrum with spin–orbit coupling", "settings": {"gap": "HSE06", "wavelength": 589, "thickness": 500}}, "method": {"name": "an absorption spectrum with spin–orbit coupling, for the crystal as relaxed in r²SCAN+rVV10", "program": "dft"}, "notes": ["The remaining notes are on the crystal's structure and ground state.", "Nearly all the compounds of Po from which the hull is built are copies of like elements' compounds, so a missing competing phase is likelier than usual.", "The ground state's two gaps alone don't show whether spin–orbit coupling has inverted the bands.", "Without spin–orbit coupling, the gap in r²SCAN+rVV10 of a compound of Pb, Bi or Po can be far wider than the real one, as it is in PbTe and Bi₂Te₃.", "With spin–orbit coupling a gap in r²SCAN+rVV10 is usually too narrow, unless the bands are inverted, so it needn't be nearer the real one than the gap without."], "structure": {"cell": {"a": 5.849, "c": 6.874}, "sites": [["Cs", "1a", 0, 0, 0], ["K", "1d", "1/3", "2/3", 0.5], ["Po", "2i", "2/3", "1/3", 0.2831]], "relaxed_in": "r²SCAN+rVV10", "starting_structure": "a guess, made by putting other elements into another crystal's structure, with its cell estimated from like compounds, by learned potentials and a fit to DFT's volumes"}, "ground_state": {"method": "r²SCAN+rVV10", "program": "dft", "energy_above_hull_meV_per_atom": 63, "magnetic_order": "none"}, "notes_on_the_results": {"notes": ["With spin–orbit coupling r²SCAN's bands have no gap, against 0.22 eV without it, and a metal's spectrum with the coupling hasn't been set up here."]}, "run_times": {"this_calculation": ["r²SCAN single point, 2 runs (4 atoms): 4 s (4×4×4 k-mesh) and 8 s (294 k-points) on 4 vCPUs (Intel Xeon).", "r²SCAN single point with band energies, 2 runs (4 atoms, 135 k-points): 12 s (bands at 6 k-points) and 15 s (bands at 72 k-points) on 4 vCPUs (Intel Xeon).", "r²SCAN+SOC single point with band energies (4 atoms, 100 k-points, with a search for the band edges over many further k-points): 49 s on 16 vCPUs (Intel Xeon).", "Together these used 16 vCPU-minutes."]}}